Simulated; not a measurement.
{"formula": "CuInGeSe4", "space_group": "I-4", "property": "band gap under pressure", "method": {"name": "r²SCAN+rVV10, from cells of slightly less and more volume with the shape and atoms relaxed, at 0 K", "program": "dft", "known_error": "In our tests of r²SCAN on nine mostly stiff crystals without moments, the gap's dE/d ln V was on average 1.0 eV from the measured one and its dE/dP 7 meV per GPa, though a soft crystal's error per GPa can be many times that."}, "notes": ["The remaining notes are on the crystal's structure and ground state.", "r²SCAN+rVV10 puts Cu's and Ag's filled d levels too high, so such a compound's gap is typically 0.6 to 1.1 eV too narrow, and can close."], "caution": "Some of these results are doubtful; see the notes after them.", "values": {"gap_slope_with_pressure_meV_per_GPa": 18.1, "gap_slope_with_log_volume_eV": -0.72, "least_direct_gap_slope_with_log_volume_eV": -0.72, "hydrostatic_bulk_modulus_GPa": 40.0}, "structure": {"cell": {"a": 5.744, "c": 10.655}, "sites": [["Cu", "2a", 0, 0, 0], ["In", "2b", 0, 0, 0.5], ["Ge", "2c", 0, 0.5, 0.25], ["Se", "8g", 0.2372, 0.232, 0.137]], "relaxed_in": "r²SCAN+rVV10", "starting_structure": "a calculated one from the Materials Project"}, "ground_state": {"method": "r²SCAN+rVV10", "program": "dft", "energy_above_hull_meV_per_atom": 0, "band_gap_eV": 1.04, "magnetic_order": "none"}, "notes_on_the_results": {"notes": ["With 2% less and more volume (steps of 0.02 in ln V), and the shape and atoms relaxed, the pressure changes by +0.84 and −0.76 GPa, which is a bulk modulus of 40.0 GPa. Each 1% of volume changes a by 0.41% and c by 0.18%.", "The r²SCAN+rVV10 gap changes by +11 meV when squeezed and by −18 meV when stretched, so dE/d ln V is −0.72 eV and dE/dP is 18.1 meV per GPa. The two sides differ, so that slope is rough.", "The gap stays direct, so the least direct gap has nearly the same slope.", "A slope of under 1 eV in the volume is within the method's error, so even its sign is unsure."]}, "run_times": {"this_property": ["r²SCAN+rVV10 relaxation in a fixed cell, 5 runs (7 atoms, 245 k-points): from 8 s (1 step) to 17 s (4 steps) on 16 vCPUs (AMD EPYC), summing to 59 s.", "r²SCAN+rVV10 single point with band energies, 3 runs (7 atoms, 4×4×4 k-mesh, bands at 44 k-points): 15 s each on 4 vCPUs (AMD EPYC), summing to 45 s.", "Together these used 19 vCPU-minutes."]}}